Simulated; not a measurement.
{"formula": "EuZn", "space_group": "Pm-3m", "property": "magnetic ordering temperature, exchange couplings and magnons", "method": {"name": "r²SCAN+U (U = 5.4 eV on Eu) linear response, with a classical Monte Carlo", "program": "The DFT code and UppASD 6.0.2"}, "notes": ["These values belong to the calculated collinear order, which may well not be the real one, and another order would have others.", "The spins are turned slightly, with all the electrons free to relax, and the energy is mapped on E = −Σ J e·e over pairs of unit vectors, so a positive J favours parallel spins.", "The model leaves out anisotropy, which can hold a collinear order against a small gain.", "The Curie–Weiss temperature is much rougher than an ordering temperature, and can have the wrong sign where couplings compete.", "A coupling's neighbours are the number of such pairs that an atom of its first site has, on average.", "The remaining notes are on the crystal's structure and ground state.", "r²SCAN puts Eu's filled 4f levels too high, which narrows the gap of a compound of divalent Eu or closes it, and its volume can be 5% too small.", "r²SCAN can choose the wrong magnetic order in a metal."], "caution": "Some of these results are doubtful; see the notes after them.", "structure": {"cell": {"a": 3.719}, "sites": [["Eu", "1a", 0, 0, 0], ["Zn", "1b", 0.5, 0.5, 0.5]], "relaxed_in": "r²SCAN", "starting_structure": "a measured one from the Crystallography Open Database"}, "values": {"neel_temperature_K": null, "mean_field_temperature_K": null, "curie_weiss_temperature_K": -64, "model_keeps_the_order": false, "magnon_bandwidth_meV": null, "mean_spins_with_what_they_induce_μB": {"Eu": 7.33}, "chief_couplings": [{"pair": "Eu–Eu", "distance_Å": 3.72, "neighbours": 2, "spins": "parallel", "J_meV": -5.35}, {"pair": "Eu–Eu", "distance_Å": 3.72, "neighbours": 4, "spins": "opposed", "J_meV": -3.34}, {"pair": "Eu–Eu", "distance_Å": 5.26, "neighbours": 4, "spins": "parallel", "J_meV": -3.29}, {"pair": "Eu–Eu", "distance_Å": 5.26, "neighbours": 8, "spins": "opposed", "J_meV": -1.66}, {"pair": "Eu–Eu", "distance_Å": 6.44, "neighbours": 8, "spins": "parallel", "J_meV": 5.06}, {"pair": "Eu–Eu", "distance_Å": 7.44, "neighbours": 2, "spins": "parallel", "J_meV": 3.3}, {"pair": "Eu–Eu", "distance_Å": 7.44, "neighbours": 4, "spins": "parallel", "J_meV": 1.87}, {"pair": "Eu–Eu", "distance_Å": 8.32, "neighbours": 8, "spins": "parallel", "J_meV": -0.4}, {"pair": "Eu–Eu", "distance_Å": 8.32, "neighbours": 8, "spins": "opposed", "J_meV": 0.33}, {"pair": "Eu–Eu", "distance_Å": 8.32, "neighbours": 8, "spins": "opposed", "J_meV": -0.21}, {"pair": "Eu–Eu", "distance_Å": 9.11, "neighbours": 8, "spins": "parallel", "J_meV": -1.14}, {"pair": "Eu–Eu", "distance_Å": 9.11, "neighbours": 16, "spins": "opposed", "J_meV": -0.78}, {"pair": "Eu–Eu", "distance_Å": 11.16, "neighbours": 2, "spins": "parallel", "J_meV": -1.44}, {"pair": "Eu–Eu", "distance_Å": 11.16, "neighbours": 4, "spins": "opposed", "J_meV": -0.99}, {"pair": "Eu–Eu", "distance_Å": 11.16, "neighbours": 24, "spins": "67% opposed", "J_meV": 0.09}]}, "measured": ["Measured: Curie-Weiss temperature 14 K (CsCl type)."], "ground_state": {"method": "r²SCAN", "program": "dft", "energy_above_hull_meV_per_atom": 0, "magnetic_order": "antiferromagnetic"}, "notes_on_the_results": {"notes": ["Europium's couplings are weak, so they can be sensitive to the PAW data, to the U, and to the orbitals on which that acts, which here are orthogonalised pseudo-atomic ones.", "In this calculation it is a metal.", "All of one atom's couplings add up to: Eu +63.0 meV. In such a sum each counts as positive where it favours this order. The model fades them out between 12 and 24 Å, and each sum is of the faded ones, though the chief couplings are given whole. Pairs that the crystal's symmetry relates have different couplings in this order, which no Heisenberg model on a rigid lattice would give. One cause may be that the order strains the cell, so that the pairs' lengths differ from those listed by up to 0.07 Å. The couplings are therefore averaged, and then add up to: Eu +92.1 meV. In the model, parallel spins lie 54 meV per spin above this order, with the structure held.", "In the model this order is stable against every small turn, so no spiral, canting or other order lies lower. That is for the averaged couplings. With those that were calculated, a small turn lowers this order's energy markedly, so a canted state or another order may lie lower.", "In a classical Monte Carlo (UppASD) it orders at 312 K, against 356 K in mean field.", "Magnons, by UppASD's linear spin-wave theory without anisotropy: their band is 34 meV wide, and long waves travel at 15 km/s in the fastest direction. The long waves' speed in the slowest direction couldn't be settled. The higher magnons would be broadened by the electrons' spin flips.", "Since the couplings that were calculated leave this order far from stable, neither its ordering temperatures nor its magnons count as values.", "The response is on a k-mesh of 1,024 points, with a smearing of 0.1 eV.", "A metal's distant couplings converge slowly. In our test on 142 metals of up to 16 atoms, by the force theorem, a k-mesh 1.5 times as fine, with the couplings faded out by 36 Å, changed the mean-field temperature by a median 1%. It changed those stiffnesses and magnon speeds that we would give as values by a median 3%, and one in ten by over 14%, and it reversed the order's stability against small turns in 9 of the metals.", "The remaining notes are on the crystal's structure and ground state.", "Its volume ends 7% smaller than in the measured structure from which it began, which is beyond the usual error.", "Learned potentials relaxed some other structures of this formula and put them higher, and DFT didn't calculate them, so one may still be lower.", "In its magnetic order, a distortion strains the crystal by up to 0.9%, which is averaged out in the structure that is given."]}, "run_times": {"this_property": ["r²SCAN+U single point (4 atoms, 144 k-points, spin-polarised, light settings): 5 s on 4 vCPUs (AMD EPYC).", "r²SCAN+U single point with exchange couplings (4 atoms, 1,024 k-points, spin-polarised): 14 min on 8 vCPUs (Intel Xeon).", "UppASD, classical Heisenberg Monte Carlo temperature scan with the model's ground state and spin waves (2 spins and 1,140 couplings per cell, supercells of some thousands of spins): 4.8 min on 4 vCPUs (AMD EPYC).", "Together these used 2.3 vCPU-hours."]}}